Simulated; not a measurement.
{"formula": "SiTeSe", "space_group": "C2/m", "property": "band gap", "method": {"name": "HSE06, without phonons or spin–orbit coupling, but for the values that name the coupling", "program": "dft", "known_error": "In our tests HSE06 closed several narrow gaps, of up to 0.3 eV, and an optical one of 0.75 eV. A zero can also be false where the real crystal has a lower symmetry."}, "notes": ["The calculation keeps the crystal's symmetry, so it could miss a gap that needs orbitals or charges to order, or atoms to pair."], "structure": {"cell": {"a": 15.074, "b": 3.353, "c": 7.93, "beta": 118.08}, "sites": [["Si", "4i", 0.0335, 0, 0.1666], ["Te", "4i", 0.1045, 0, 0.742], ["Se", "4i", 0.3527, 0, 0.7021]], "relaxed_in": "r²SCAN+rVV10", "starting_structure": "a calculated one from the Alexandria database"}, "values": {"band_gap_eV": 0.0, "band_gap_with_spin_orbit_eV": 0.0}, "ground_state": {"method": "r²SCAN+rVV10", "program": "dft", "energy_above_hull_meV_per_atom": 111, "band_gap_eV": 0.0, "band_gap_with_spin_orbit_eV": 0.0, "magnetic_order": "none"}, "notes_on_the_results": {"notes": ["When HSE06 is made self-consistent with spin–orbit coupling, there is still no gap."]}, "run_times": {"this_property": ["HSE06 single point with band energies (6 atoms, 80 k-points, bands at 5 k-points): 59 s on 16 vCPUs (AMD EPYC).", "r²SCAN+SOC single point with band energies (6 atoms, 200 k-points, with a search for the band edges over many further k-points): 13 s on 16 vCPUs (AMD EPYC).", "HSE06+SOC single point with band energies (6 atoms, 80 k-points, bands at 3 k-points): 18 min on 16 vCPUs (AMD EPYC).", "r²SCAN single point, 2 runs (6 atoms): 6 s (60 k-points) and 18 s (512 k-points) on 4 vCPUs (AMD EPYC).", "r²SCAN single point with band energies (6 atoms, 288 k-points, bands at 386 k-points): 10 s on 16 vCPUs (AMD EPYC).", "Together these used 5.1 vCPU-hours."]}}